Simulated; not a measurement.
{"formula": "CdS", "space_group": "P6_3mc", "property": "spontaneous polarisation and its reversal", "method": {"name": "r²SCAN+rVV10, by the Berry phase along a path from a relaxed non-polar structure, at 0 K", "program": "The DFT code, with our own scripts for that structure, the path, the branch and the barrier", "known_error": "The error of these figures isn't known, since our tests against measurement counted no such run."}, "notes": ["Of four far references that were found, DFT was given only the two that a learned potential, PET-OMat, chose after relaxing each itself. No value here is the potential's.", "References were sought only in the crystal's primitive cell. An antipolar order that needs a larger cell wasn't tried, and could lie far lower, even below the crystal.", "The search can miss a real ferroelectric, as in our tests it did NaNO₂, which reverses by turning its groups.", "The remaining notes are on the crystal's structure and ground state.", "A crystal with this formula and space group has been made, but this one began from another, predicted structure, and needn't have the same arrangement of atoms.", "The gap in r²SCAN+rVV10 is typically 20 to 30% too narrow, by our tests."], "caution": "Some of these results are doubtful; see the notes after them.", "values": {"spontaneous_polarisation_μC_per_cm2": null, "switching_barrier_upper_bound_meV_per_atom": null, "polar_well_depth_upper_bound_meV_per_atom": null, "ideal_switching_field_upper_bound_MV_per_cm": null}, "structure": {"cell": {"a": 4.139, "c": 20.245}, "sites": [["Cd", "2a", 0, 0, 0], ["Cd", "2b", "1/3", "2/3", 0.1665], ["Cd", "2b", "1/3", "2/3", 0.8332], ["S", "2a", 0, 0, 0.1252], ["S", "2b", "1/3", "2/3", 0.2917], ["S", "2b", "1/3", "2/3", 0.9584]], "relaxed_in": "r²SCAN+rVV10", "starting_structure": "a calculated one from the Alexandria database"}, "ground_state": {"method": "r²SCAN+rVV10", "program": "dft", "energy_above_hull_meV_per_atom": 0, "magnetic_order": "none"}, "notes_on_the_results": {"notes": ["Those differ slightly, which adds to the error of any difference between the runs, and can by itself fail a check.", "This run failed a check, so its figures are only in these notes, as calculated, and aren't given as values. The route that was found is so long and so high that it says little of the crystal's own polarisation.", "The polarisation came out as 53.7 μC/cm², along +c. The polarisation is the change from the reference, a non-polar structure halfway to the reversed crystal, on the one branch that the Berry phase follows over 11 points of a path from there to the crystal, which are interpolated and not relaxed. It is the charge that this route carries, and one that moves other atoms, or turns whole molecules, can give another size or the opposite sign.", "Relaxed with its symmetry held, the reference has space group P6_3/mmc, and came out 145 meV per atom above the crystal.", "With its own axes and origin, it has a = 4.306 Å and c = 18.108 Å, with Cd at 2c (1/3, 2/3, 0.25), Cd at 4f (1/3, 2/3, 0.5721), S at 2b (0, 0, 0.25) and S at 4f (1/3, 2/3, 0.084).", "From the reference to the crystal, the crystal's sites move along the polarisation by Cd1 +0.61, Cd2 +1.07, Cd3 +0.84, S1 −0.01, S2 0.00 and S3 +0.01 Å, measured from the mean of the S atoms. The largest shift in any direction is 1.38 Å, of Cd.", "Barrier to reversal: 145 meV per atom, since the reference is the top of the path. Another route could be easier.", "Ideal switching field: 42.8 MV/cm, from the path's steepest slope of the energy against the polarisation, with the whole crystal turning over at once. Real crystals switch at far lower fields, by moving the walls between domains, if they don't break down first.", "The path has a gap at every point that was calculated, and the reference's is 1.21 eV.", "Another reference, in space group P6_3/mmc, lies 67.9 meV per atom above the crystal, so the polar well is at most that deep. Its unrelaxed path's barrier is 286 meV per atom. It gives the same polarisation.", "The search found only far references, which take a large shear, or a shift of over 1.2 Å for some atom or 0.56 Å as a root mean square. A real crystal may well not switch by so long a route."]}, "run_times": {"this_property": ["The learned potential PET-OMat, screening of polarisation-switching paths (12 atoms, 4 paths): 24 s on 4 vCPUs (AMD EPYC).", "r²SCAN+rVV10 relaxation, 6 runs (12 atoms): from 7 s (32 k-points, 4 steps) to 14 s (36 k-points, 9 steps) on 16 vCPUs (AMD EPYC), summing to 64 s.", "r²SCAN+rVV10 single point (4 atoms, 480 k-points): 8 s on 4 vCPUs (AMD EPYC).", "r²SCAN+rVV10 single point with band energies, 4 runs: from 4 s (4 atoms, 96 k-points, bands at 7 k-points) to 11 s (12 atoms, 36 k-points, bands at 5 k-points) on 4 vCPUs (AMD EPYC), summing to 31 s.", "r²SCAN+rVV10 single point with band energies (12 atoms, 36 k-points, bands at 69 k-points): 9 s on 16 vCPUs (AMD EPYC).", "r²SCAN+rVV10 single point with Berry-phase polarisation, 19 runs (12 atoms, 128 k-points): 10 to 15 s each on 16 vCPUs (AMD EPYC), summing to 3.8 min.", "r²SCAN+rVV10 single point with Berry-phase polarisation (12 atoms, 128 k-points): 23 s on 4 vCPUs (AMD EPYC).", "r²SCAN+rVV10 single point with Berry-phase polarisation (12 atoms, 128 k-points): 35 s on 16 vCPUs (AMD EPYC).", "Together these used 95 vCPU-minutes."]}}